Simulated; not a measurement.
{"defect": "interstitial O", "place": "1.9 Å from the electrode's outer plane at interface 2", "stack": "amorphous Ta₂O₅ between TiN(001) electrodes", "series": ["Interstitial O, in a stack of amorphous Ta₂O₅ between TiN(001) electrodes, by its depth", "Interstitial O at the interface, for amorphous Ta₂O₅ between electrodes, by the electrode", "Interstitials at interface 2, in a stack of amorphous Ta₂O₅ between TiN(001) electrodes, by the element"], "model": "The clean cell has 270 atoms and an area of 116 Å², with sides of 10.8 and 10.8 Å. It repeats the electrode and the oxide with no vacuum, so it's a shorted capacitor with two interfaces, whose outer planes of metal are 18.3 Å apart. The electrode is 5 atomic planes of rock-salt TiN(001). It has r²SCAN's lattice. The oxide has its exact formula, with no further oxygen for the electrode. So thin a glass lies partly in layers along the electrodes. The learned potential PET-MAD melted the oxide and cooled it over 19 ps to its bulk's density, with springs that kept the electrode whole and the layers from mixing. r²SCAN took the lowest of 3 such stacks, tried 28 local disturbances on it (none of the last round lowered it by over 0.06 eV), and relaxed its atoms and period. It is one model, and a real interface has many structures. A barrier comes from a straight line through the oxide's inner potentials, extended towards the metal, though in a glass they can bend. ", "method": "Plane-wave PAW DFT, with waves that fade out about a cutoff of 510 eV and end at 561, a shifted 2×2×1 k-mesh and 0.2 eV of Gaussian smearing, extrapolated to none. The meta-GGA r²SCAN relaxed all the atoms. The screened hybrid HSE06, the meta-GGA LAK and the GGA PBEsol are single points on its structures. Each functional's last run had a search for lower electronic states, and a free spin unless a note says otherwise. A hybrid gives the oxide the widest gap of these, and is the least suited to the metal. The learned potential PET-MAD tried it in 14 voids of this region, and relaxed 29 more starts around the best. r²SCAN relaxed 5 of the resulting forms. Before r²SCAN's lowest form was chosen, another learned potential relaxed 64 distortions of the best so far, and r²SCAN relaxed 2 of the new forms that it gave. The lattice is the clean stack's. Every formation energy includes r²SCAN's step to a 4×4×1 mesh, which is −0.00 eV. The oxide's band edges are its bulk's in the same functional, lined up by the potential at its inner atoms. A glass's lie in the tails of its bands. The cell is neutral, so any charge on the defect comes from the electrodes, whose Fermi level sets it. Every value is for this cell's 8.6 × 10¹³ defects per cm², with no correction to a lone defect. Inside the oxide that density favours smaller charges, lowers a positive defect's levels and raises a negative one's. No value has vibrations or temperature.", "known_errors": "Against 10 measured barriers for electrons, in stacks with stoichiometric interfaces, HSE06 was 1.34 eV off on average (42% of their size), mostly too low. That failed our check, as it did no better between like cases than predicting no change. Against 8 measured barriers for electrons, in stacks with oxidised interfaces, HSE06 was 0.80 eV off on average (25% of their size), mostly too low. That failed our check, as it did no better between like cases than predicting no change. A defect's shift of the barrier had the measured sign in 9 of 9 cases in HSE06, as a median over sites, though 7 of those medians were under 0.1 eV. No formation energy or size of a shift was checked. Where this model's barriers differ from a real gate's, a defect inside the oxide can take another charge there, and its energy differs by about its charge times that. In r²SCAN, doubling the cell's area (at one k-point) lowered the formation energies of charged defects inside the oxide by 0.07 to 0.21 eV in HfO₂ (four cases, averaging 3.5% of their mean size) and by 0.4 to 0.5 eV in SiO₂ (three, 23%). It moved two in amorphous Al₂O₃ by −0.1 and +0.7 eV, the second of which had rebuilt the small cell's glass, and two at an interface by up to 0.06 eV. A harder search, from other random starts, agreed within 0.02 eV in 22 of 23 sampled cases, and lowered one O vacancy in a glass by 1.4 eV (23%). Both used only PET-MAD. Further starts from another learned potential lowered 5 of 50 cases by over 0.1 eV, by a median of 0.4 eV (19%) and up to 4.8, and the method says whether this case had those. No search annealed, so a lower form can still be missed, above all in a glass.", "notes": ["In LAK, r²SCAN and PBEsol the oxide's inner atoms hold a little charge at the Fermi level, in the tails of the electrode's states or in states of their own."], "conventions": "A formation energy exchanges atoms with O₂ molecules. Edges and peaks count from the Fermi level, and the near atoms' places from the defect, with z rising through the oxide from interface 1 to 2. The barrier runs from the Fermi level to the oxide's conduction edge. The bands' shift fades towards a far electrode because the two are shorted. The barrier's shift follows that of the bands back to the nearer interface, and a positive one raises the electrode's effective work function. A peak is one in the density of Kohn–Sham states on the oxide's atoms near the defect, between −5 and +2.8 eV, and isn't a charge transition level. An orbital of both spins that lay wholly on those atoms would count as two states.", "formation_energy_eV": {"HSE06": -2.77, "LAK": -2.89, "r²SCAN": -2.91, "PBEsol": -2.68}, "electron_barrier_of_the_clean_interface_eV": {"HSE06": 0.82, "LAK": 0.65, "r²SCAN": 0.62, "PBEsol": 0.56}, "shift_of_that_barrier_eV": {"HSE06": 0.07, "LAK": 0.07, "r²SCAN": 0.05, "PBEsol": 0.04}, "agreement_of_the_functionals": {"formation_energy": "the same sign in all, with a spread of 0.23 eV, or 8% of its mean size", "shift_of_the_barrier": "the same sign in all, with a spread of 0.03 eV"}, "relaxed_structure": {"r²SCAN": {"bonds_angstrom": {"O271": {"Ti15": 1.96, "Ta137": 1.97, "Ta183": 2.12}}, "largest_move_of_a_host_atom_angstrom": {"within 5 Å": 0.93, "beyond": 0.41}, "near_atoms_angstrom": {"O271": [0.0, 0.0, 0.0], "Ti15": [-0.39, -0.16, 1.91], "Ta137": [1.91, 0.32, -0.36], "Ta183": [-1.04, 1.79, -0.48], "O232": [-1.74, 0.18, -1.38], "O236": [1.04, 2.15, -0.29], "N4": [1.8, 0.38, 1.82], "O218": [2.1, -1.68, -0.26], "N23": [-0.82, 1.98, 1.74], "N10": [0.08, -2.15, 1.95], "O166": [1.8, 0.19, -2.36], "N11": [-2.4, -0.5, 1.91], "Ti14": [2.16, -1.71, 1.87], "O189": [-1.91, -2.73, -0.18], "Ta215": [-2.54, -1.48, -1.58], "Ti24": [1.33, 2.48, 1.83], "O191": [-3.01, 1.81, -0.04]}}}, "other_minima_without_the_electronic_search": {"r²SCAN": [{"eV_higher": 0.19, "bonded_to": "one Ta and one Ti"}, {"eV_higher": 0.31, "bonded_to": "two Ta and one Ti"}, {"eV_higher": 0.77, "bonded_to": "three Ta and one Ti"}]}, "electrons": {"HSE06": {"oxide_edges_nearest_the_defect_in_the_clean_stack_eV": {"valence": -3.96, "conduction": 0.82}, "those_edges_as_the_layer_of_defects_shifts_them_eV": {"valence": -3.9, "conduction": 0.88}, "peaks_that_it_adds_in_that_gap": [{"eV": -3.5, "state": "filled", "states_on_the_near_atoms": 1.3, "mostly_on": ["O232", "O271"]}], "bader_electrons_gained_by_the_electrode": -0.76, "bader_charges": {"O271": -1.25, "Ti15": 2.0, "Ta137": 2.95, "Ta183": 3.04}, "their_changes_from_the_clean_stack": {"Ti15": 0.12, "Ta137": 0.14, "Ta183": 0.07}, "spin_on_the_near_atoms_muB": 0.0, "shift_of_the_oxide's_bands_eV_by_distance_from_that_interface": {"5 Å": 0.07, "7 Å": 0.05, "10 Å": 0.07, "12 Å": 0.06, "14 Å": 0.04}}, "LAK": {"oxide_edges_nearest_the_defect_in_the_clean_stack_eV": {"valence": -3.26, "conduction": 0.65}, "those_edges_as_the_layer_of_defects_shifts_them_eV": {"valence": -3.21, "conduction": 0.71}, "peaks_that_it_adds_in_that_gap": [{"eV": -2.85, "state": "filled", "states_on_the_near_atoms": 1.4, "mostly_on": ["O232", "O271"]}], "bader_electrons_gained_by_the_electrode": -0.75, "bader_charges": {"O271": -1.25, "Ti15": 2.01, "Ta137": 2.98, "Ta183": 3.05}, "their_changes_from_the_clean_stack": {"Ti15": 0.12, "Ta137": 0.14, "Ta183": 0.05}, "spin_on_the_near_atoms_muB": 0.0, "shift_of_the_oxide's_bands_eV_by_distance_from_that_interface": {"5 Å": 0.06, "7 Å": 0.04, "10 Å": 0.06, "12 Å": 0.05, "14 Å": 0.03}}, "r²SCAN": {"oxide_edges_nearest_the_defect_in_the_clean_stack_eV": {"valence": -3.1, "conduction": 0.62}, "those_edges_as_the_layer_of_defects_shifts_them_eV": {"valence": -3.05, "conduction": 0.67}, "peaks_that_it_adds_in_that_gap": [{"eV": -2.73, "state": "filled", "states_on_the_near_atoms": 1.4, "mostly_on": ["O232", "O271"]}], "bader_electrons_gained_by_the_electrode": -0.72, "bader_charges": {"O271": -1.21, "Ti15": 1.95, "Ta137": 2.89, "Ta183": 2.97}, "their_changes_from_the_clean_stack": {"Ti15": 0.11, "Ta137": 0.13, "Ta183": 0.06}, "spin_on_the_near_atoms_muB": 0.0, "shift_of_the_oxide's_bands_eV_by_distance_from_that_interface": {"5 Å": 0.05, "7 Å": 0.03, "10 Å": 0.05, "12 Å": 0.04, "14 Å": 0.02}}, "PBEsol": {"oxide_edges_nearest_the_defect_in_the_clean_stack_eV": {"valence": -2.69, "conduction": 0.56}, "those_edges_as_the_layer_of_defects_shifts_them_eV": {"valence": -2.65, "conduction": 0.6}, "peaks_that_it_adds_in_that_gap": [{"eV": -2.37, "state": "filled", "states_on_the_near_atoms": 1.2, "mostly_on": ["O232", "O271"]}], "bader_electrons_gained_by_the_electrode": -0.67, "bader_charges": {"O271": -1.16, "Ti15": 1.84, "Ta137": 2.74, "Ta183": 2.82}, "their_changes_from_the_clean_stack": {"Ti15": 0.1, "Ta137": 0.13, "Ta183": 0.06}, "spin_on_the_near_atoms_muB": 0.0, "shift_of_the_oxide's_bands_eV_by_distance_from_that_interface": {"5 Å": 0.04, "7 Å": 0.02, "10 Å": 0.04, "12 Å": 0.03, "14 Å": 0.02}}}, "run_times": ["survey of an interstitial's places with the learned potential PET-MAD (271 atoms): 190 s on 16 vCPUs (Intel Xeon).", "search of the defect's forms with the learned potential PET-MAD (271 atoms): 320 s on 16 vCPUs (Intel Xeon).", "relaxation with r²SCAN, 9 runs (270 to 271 atoms): 133 to 2,241 s each on 16 vCPUs (AMD EPYC, Intel Xeon, Intel Xeon 6975P-C).", "single point with r²SCAN, 4 runs (270 to 271 atoms): 274 to 2,133 s each on 32 vCPUs (AMD EPYC, AMD EPYC 9755).", "relaxations with a learned potential, and not DFT (271 atoms): 20 s on one shared H100.", "single point with HSE06 (270 atoms): 236 s on one H200.", "run in the DFT code that needed a larger machine (271 atoms): 8,270 s on 60 vCPUs (Intel Xeon).", "single point with HSE06 (271 atoms): 339 s on one H100.", "single point with LAK, 2 runs (270 to 271 atoms): 605 to 1,088 s each on 32 vCPUs (AMD EPYC).", "single point with PBEsol, 2 runs (270 to 271 atoms): 385 to 1,390 s each on 32 vCPUs (AMD EPYC, AMD EPYC 9755)."]}